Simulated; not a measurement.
{"formula": "Ca4ScSe5", "space_group": "I4/mmm", "property": "plasma frequency and Fermi velocity", "method": {"name": "r²SCAN+rVV10", "program": "The DFT code and BoltzTraP2 26.3.1", "known_error": "In our tests on 28 metals, its plasma frequencies missed the measured ones by 13% in the median and were mostly too high, most of all in the magnets Fe and FeSn, at 1.7 and 2.6 times the measured."}, "notes": ["BoltzTraP2 interpolated the bands from 218 irreducible k-points. The sums over the Fermi surface are at 300 K, without spin–orbit coupling. The plasma frequency is Drude's, unscreened. All electrons are taken to have one mean free path λ, which isn't calculated. Correlations that make electrons heavier are left out."], "structure": {"cell": {"a": 4.103, "c": 29.044}, "sites": [["Ca", "4e", 0, 0, 0.1987], ["Ca", "4e", 0, 0, 0.4019], ["Sc", "2a", 0, 0, 0], ["Se", "2b", 0, 0, 0.5], ["Se", "4e", 0, 0, 0.0954], ["Se", "4e", 0, 0, 0.3007]], "relaxed_in": "r²SCAN+rVV10", "starting_structure": "a calculated one from the Alexandria database"}, "values": {"plasma_frequency_eV": 2.2, "rms_fermi_velocity_1e5_m_per_s": 4.57, "resistivity_times_mean_free_path_1e-16_ohm_m2": 48.4, "lowest_plasma_frequency_eV": 0.78, "highest_plasma_frequency_eV": 2.63, "resistivity_times_mean_free_path_along_best_axis_1e-16_ohm_m2": 34.2, "resistivity_times_mean_free_path_along_worst_axis_1e-16_ohm_m2": 282}, "ground_state": {"method": "r²SCAN+rVV10", "program": "dft", "energy_above_hull_meV_per_atom": 46, "magnetic_order": "none"}, "notes_on_the_results": {"notes": ["The plasma frequency is 2.63 eV in the ab plane and 0.78 along c, with a root mean square of 2.20. On their own k-mesh, these sums have 0.22 states per eV and atom at the Fermi level.", "The resistivity times λ is 34.2 × 10⁻¹⁶ Ω m² in the ab plane and 282 along c, with a harmonic mean of 48.4."]}, "run_times": {"this_property": ["r²SCAN+rVV10 single point with band energies, 5 runs (10 atoms, 200 k-points): from 8 s (bands at 40 k-points) to 22 s (bands at 320 k-points) on 16 vCPUs (AMD EPYC), summing to 75 s.", "BoltzTraP2, band interpolation and Boltzmann transport, 3 runs (10 atoms, 4 bands): from 2 s (40 irreducible k-points) to 3 s (218 irreducible k-points) on 4 vCPUs (AMD EPYC), summing to 7 s.", "Together these used 20 vCPU-minutes."]}}